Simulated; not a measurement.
{"formula": "Ba4Zr3S10", "space_group": "I4/mmm", "property": "infrared spectrum", "method": {"name": "r²SCAN+rVV10, from the harmonic vibrations at Γ and the Born charges, with the response to a field in r²SCAN", "program": "dft", "known_error": "In our tests of r²SCAN on 200 measured infrared and Raman lines of 41 crystals, half of the frequencies were within 1.6% and nine in ten within 7%, soft ones worst, but no intensity was compared with a measurement."}, "notes": ["By symmetry, the optical modes are 6A1g + B1g + 7Eg, seen in Raman spectra alone; 7A2u + 9Eu, seen in infrared spectra alone; and 2B2u, seen in neither.", "Only a few kinds of bond are examined in naming a mode's motion, so it may also stretch others.", "The lines are at their harmonic, transverse frequencies. Stability away from Γ wasn't calculated. Intensities are areas, averaged over directions and for a mole of the formula as it's written. A relative one has the largest as 100, and is null where symmetry forbids the line. Brackets give the direction of the field that is absorbed. Only the main shares of the kinetic energy are given."], "caution": "Some of these results are doubtful; see the notes after them.", "structure": {"cell": {"a": 5.001, "c": 35.61}, "sites": [["Ba", "4e", 0, 0, 0.3001], ["Ba", "4e", 0, 0, 0.4322], ["Zr", "2a", 0, 0, 0], ["Zr", "4e", 0, 0, 0.143], ["S", "4c", 0, 0.5, 0], ["S", "4e", 0, 0, 0.0705], ["S", "4e", 0, 0, 0.2132], ["S", "8g", 0, 0.5, 0.1392]], "relaxed_in": "r²SCAN+rVV10", "starting_structure": "a calculated one from the Materials Project"}, "values": {"infrared_active_lines": 16, "strongest_line_cm-1": 348, "its_intensity_km_per_mol": 3366, "total_intensity_km_per_mol": 18735, "highest_polar_longitudinal_frequency_cm-1": 432, "lines": [{"frequency_cm-1": 31, "symmetry": "Eg", "relative_intensity": null, "raman_active": true, "kinetic_energy": "Ba 61%, Zr 23%, S 16%"}, {"frequency_cm-1": 32, "symmetry": "Eu (⊥ c)", "relative_intensity": 3, "raman_active": false, "kinetic_energy": "Ba 74%, Zr 15%"}, {"frequency_cm-1": 41, "symmetry": "Eg", "relative_intensity": null, "raman_active": true, "kinetic_energy": "Ba 96%"}, {"frequency_cm-1": 57, "symmetry": "Eu (⊥ c)", "relative_intensity": 34, "raman_active": false, "kinetic_energy": "S 45%, Ba 37%, Zr 18%"}, {"frequency_cm-1": 65, "symmetry": "A2u (∥ c)", "relative_intensity": 0, "raman_active": false, "kinetic_energy": "Ba 80%"}, {"frequency_cm-1": 67, "symmetry": "Eu (⊥ c)", "relative_intensity": 6, "raman_active": false, "kinetic_energy": "Zr 40%, S 40%, Ba 19%"}, {"frequency_cm-1": 73, "symmetry": "Eg", "relative_intensity": null, "raman_active": true, "kinetic_energy": "Zr 41%, Ba 30%, S 28%"}, {"frequency_cm-1": 73, "symmetry": "A1g", "relative_intensity": null, "raman_active": true, "kinetic_energy": "Ba 95%"}, {"frequency_cm-1": 79, "symmetry": "Eu (⊥ c)", "relative_intensity": 58, "raman_active": false, "kinetic_energy": "S 74%, Zr 26%"}, {"frequency_cm-1": 88, "symmetry": "Eu (⊥ c)", "relative_intensity": 62, "raman_active": false, "kinetic_energy": "Zr 56%, S 34%"}, {"frequency_cm-1": 99, "symmetry": "A2u (∥ c)", "relative_intensity": 10, "raman_active": false, "kinetic_energy": "Ba 50%, S 32%, Zr 18%"}, {"frequency_cm-1": 101, "symmetry": "A1g", "relative_intensity": null, "raman_active": true, "kinetic_energy": "Ba 95%"}, {"frequency_cm-1": 102, "symmetry": "Eg", "relative_intensity": null, "raman_active": true, "kinetic_energy": "S 73%, Zr 27%"}, {"frequency_cm-1": 109, "symmetry": "B2u", "relative_intensity": null, "raman_active": false, "kinetic_energy": "S 100%"}, {"frequency_cm-1": 110, "symmetry": "Eu (⊥ c)", "relative_intensity": 47, "raman_active": false, "kinetic_energy": "S 87%"}, {"frequency_cm-1": 111, "symmetry": "A1g", "relative_intensity": null, "raman_active": true, "kinetic_energy": "Zr 61%, S 35%"}, {"frequency_cm-1": 113, "symmetry": "Eg", "relative_intensity": null, "raman_active": true, "kinetic_energy": "S 87%"}, {"frequency_cm-1": 115, "symmetry": "Eu (⊥ c)", "relative_intensity": 0, "raman_active": false, "kinetic_energy": "S 96%"}, {"frequency_cm-1": 133, "symmetry": "B1g", "relative_intensity": null, "raman_active": true, "kinetic_energy": "S 100%"}, {"frequency_cm-1": 136, "symmetry": "Eg", "relative_intensity": null, "raman_active": true, "kinetic_energy": "S 100%"}, {"frequency_cm-1": 137, "symmetry": "B2u", "relative_intensity": null, "raman_active": false, "kinetic_energy": "S 100%"}, {"frequency_cm-1": 138, "symmetry": "A2u (∥ c)", "relative_intensity": 63, "raman_active": false, "kinetic_energy": "S 60%, Zr 39%"}, {"frequency_cm-1": 150, "symmetry": "A2u (∥ c)", "relative_intensity": 4, "raman_active": false, "kinetic_energy": "Zr 41%, S 40%, Ba 18%"}, {"frequency_cm-1": 211, "symmetry": "A1g", "relative_intensity": null, "raman_active": true, "kinetic_energy": "S 74%, Zr 21%"}, {"frequency_cm-1": 221, "symmetry": "A2u (∥ c)", "relative_intensity": 0, "raman_active": false, "kinetic_energy": "S 51%, Zr 49%"}, {"frequency_cm-1": 300, "symmetry": "A2u (∥ c)", "relative_intensity": 77, "raman_active": false, "kinetic_energy": "S 92%", "motion": "stretches Zr–S"}, {"frequency_cm-1": 344, "symmetry": "Eu (⊥ c)", "relative_intensity": 87, "raman_active": false, "kinetic_energy": "S 93%", "motion": "stretches Zr–S"}, {"frequency_cm-1": 344, "symmetry": "Eg", "relative_intensity": null, "raman_active": true, "kinetic_energy": "S 93%", "motion": "stretches Zr–S"}, {"frequency_cm-1": 348, "symmetry": "Eu (⊥ c)", "relative_intensity": 100, "raman_active": false, "kinetic_energy": "S 93%", "motion": "stretches Zr–S"}, {"frequency_cm-1": 351, "symmetry": "A1g", "relative_intensity": null, "raman_active": true, "kinetic_energy": "S 86%", "motion": "stretches Zr–S"}, {"frequency_cm-1": 394, "symmetry": "A2u (∥ c)", "relative_intensity": 6, "raman_active": false, "kinetic_energy": "S 89%", "motion": "stretches Zr–S"}, {"frequency_cm-1": 407, "symmetry": "A1g", "relative_intensity": null, "raman_active": true, "kinetic_energy": "S 95%", "motion": "stretches Zr–S"}]}, "ground_state": {"method": "r²SCAN+rVV10", "program": "dft", "energy_above_hull_meV_per_atom": 13, "magnetic_order": "none"}, "notes_on_the_results": {"notes": ["The second strongest line, at 344 cm⁻¹, is 87% as strong as the strongest, so a small error could make them change places.", "The Born charges, as means over directions and each element's atoms, are 2.80 for Ba, 7.32 for Zr and −3.32 for S. A line's dipole needn't follow from the mean Born charges, since their principal values run from −6.27 to −1.77 for S.", "The remaining notes are on the crystal's structure and ground state.", "At its size, the gap in r²SCAN+rVV10 is typically 20 to 40% too narrow, by our tests, and can be under half the real one."]}, "run_times": {"this_property": ["r²SCAN+rVV10 finite-difference Γ-point phonons with their ground state, 2 runs (17 atoms): 96 s (49 k-points) and 3.4 min (200 k-points) on 16 vCPUs (AMD EPYC).", "r²SCAN DFPT permittivity and Born charges with their ground state (17 atoms, 49 k-points, 200-point k-mesh for the density and further k-points of its own for the field's response): 78 s on 16 vCPUs (AMD EPYC).", "Together these used 1.7 vCPU-hours."]}}